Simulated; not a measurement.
{"material": "amorphous Hf₀.₈Er₀.₂O₁.₉ on GaN", "family": "amorphous insulators on GaN and silicon carbide", "design": {"channel": "GaN", "host": "Hf", "guest": "Er", "share": 0.2, "nitrogen": 0}, "what": "one cell of amorphous Hf₀.₈Er₀.₂O₁.₉", "formula": "Er6Hf24O57", "method": "Quenched from the melt with the learned potential PET-MAD, which also gave the vibrations, and relaxed with its cell in r²SCAN (our DFT code). The gap with vibrations is from one snapshot, so its difference from the gap at rest is noisy. A gap is at Γ. It passes over one filled level for every 20 anions, and up to as many empty ones that are spread over fewer than ten atoms. The optical permittivity is from r²SCAN in VASP.", "check_against_measurements": {"summary": "Barriers for holes were compared with 18 photoemission values from three groups, mostly of simple oxides on GaN. A change of insulator within one group's values was 0.63 eV off, against 1.03 eV for predicting no change, but among the metal oxides alone it was hardly better than predicting no change. Barriers for electrons failed the same check (1.6 eV off, no better than no change), and oxynitrides, the interface's own dipole and the other properties are unchecked.", "properties": {"barrier for holes": {"bar": "missed, with an error in a change of 0.63 eV, where 0.5 was allowed and predicting no change gives 1.03", "least_change_taken_as_resolved": "0.65 eV"}}, "failed": {"barrier for electrons": "an error in a change of 1.63 eV, against a bar of 0.50 and 1.60 for predicting no change"}}, "known_limit": "Against 12 measured cases on GaN and SiC, ten of this method's conduction edges were within about 0.8 eV, as often high as low. MgO's was about 3 eV too low, and that of an oxide of Al and Ti 1.5 eV too high. So a change in the barrier for electrons between insulators was no better than predicting none. Where our DFT code holds a lanthanide's 4f shell in the core, it uses pslibrary's PAW files with an added f projector. That projector was set by agreement with VASP, so a repeat in VASP isn't wholly independent.", "caveats": ["The learned potential treated Er as Y. DFT has Er with its 4f shell in the core, so the edges leave out any 4f levels.", "By our own rule, a cell is partly crystallised if its cations' strongest Bragg peak is over half a perfect crystal's. Glassy ones have 0.15 to 0.4 of it, and some lie between.", "The hybrid's gaps of these glasses can miss those of real films by about 2 eV either way. Silica's is 9.9 eV against a measured 8.9 (Afanas'ev and Stesmans, 2000), and MgO's barriers on GaN are 2.3 eV for holes and 0.1 for electrons, against a measured 1.2 and 2.8 (Supardan and colleagues, 2019)."], "quench_ps": 13.8, "partly_crystallised": false, "density_g_cm3": 8.403, "optical_permittivity_zz": 3.825, "gap_ev": {"r2scan": 4.566, "hse06": 5.659, "dielectric_dependent_pbe0": 6.534, "dielectric_dependent_pbe0_with_vibrations": 6.224}, "cations": {"Er": {"anions_around": 7.167, "median_bond_angstrom": 2.315}, "Hf": {"anions_around": 6.292, "median_bond_angstrom": 2.1}}, "largest_force_left_ev_angstrom": 0.047, "structure_from_learned_potential": {"lattice_angstrom": [[10.743, 0.0, 0.0], [0.0, 10.743, 0.0], [0.0, 0.0, 10.743]], "sites_fractional": [["Hf", 0.3, 0.2998, 0.3666], ["O", 0.5452, 0.8896, 0.4244], ["Hf", 0.3641, 0.5107, 0.1035], ["Hf", 0.5367, 0.4961, 0.3523], ["O", 0.9439, 0.9919, 0.3956], ["Er", 0.5842, 0.8042, 0.2255], ["Hf", 0.4272, 0.2795, 0.9041], ["O", 0.5578, 0.3297, 0.7597], ["O", 0.3755, 0.9118, 0.1913], ["Er", 0.7388, 0.0034, 0.456], ["Hf", 0.8176, 0.5583, 0.3821], ["O", 0.0042, 0.3204, 0.0506], ["Hf", 0.2014, 0.7487, 0.6386], ["O", 0.8841, 0.5588, 0.1807], ["O", 0.5223, 0.4055, 0.0087], ["O", 0.6623, 0.6461, 0.3169], ["O", 0.9275, 0.7224, 0.3878], ["O", 0.9809, 0.4571, 0.4035], ["O", 0.7847, 0.1248, 0.6122], ["Hf", 0.8657, 0.6318, 0.0116], ["O", 0.6685, 0.6844, 0.0036], ["Er", 0.1117, 0.8594, 0.9762], ["O", 0.9238, 0.8009, 0.071], ["O", 0.4241, 0.39, 0.2406], ["O", 0.3913, 0.5869, 0.9313], ["Hf", 0.1254, 0.5023, 0.5102], ["Hf", 0.4331, 0.9996, 0.0363], ["O", 0.5534, 0.857, 0.7791], ["O", 0.7817, 0.4826, 0.9144], ["O", 0.4785, 0.596, 0.5008], ["O", 0.2763, 0.077, 0.6176], ["Hf", 0.0922, 0.0181, 0.5031], ["O", 0.1591, 0.0417, 0.0689], ["O", 0.3909, 0.123, 0.3402], ["Hf", 0.6561, 0.1666, 0.7375], ["Hf", 0.9207, 0.092, 0.769], ["O", 0.7596, 0.8621, 0.5868], ["Hf", 0.599, 0.539, 0.9039], ["O", 0.0038, 0.9545, 0.8494], ["O", 0.2801, 0.1561, 0.845], ["O", 0.0381, 0.6204, 0.633], ["O", 0.2814, 0.5693, 0.6672], ["O", 0.1777, 0.7222, 0.827], ["O", 0.0222, 0.5512, 0.9414], ["O", 0.7735, 0.616, 0.5606], ["Hf", 0.4072, 0.0024, 0.479], ["Er", 0.062, 0.4505, 0.202], ["O", 0.6974, 0.4156, 0.3758], ["Hf", 0.4437, 0.4603, 0.6373], ["O", 0.8161, 0.2535, 0.8155], ["O", 0.0501, 0.2052, 0.8562], ["O", 0.4381, 0.6405, 0.222], ["O", 0.0364, 0.1442, 0.6262], ["O", 0.2463, 0.9244, 0.412], ["O", 0.8262, 0.7393, 0.8173], ["O", 0.3777, 0.1727, 0.0632], ["Hf", 0.8913, 0.7367, 0.6376], ["O", 0.3652, 0.8516, 0.6266], ["O", 0.1995, 0.6015, 0.1323], ["Er", 0.2579, 0.734, 0.2858], ["O", 0.5614, 0.5792, 0.7292], ["O", 0.5263, 0.0705, 0.6187], ["O", 0.1169, 0.874, 0.2205], ["Hf", 0.3939, 0.9952, 0.7551], ["O", 0.0874, 0.4089, 0.7554], ["O", 0.3283, 0.3716, 0.7654], ["O", 0.4534, 0.3597, 0.4799], ["O", 0.2143, 0.3372, 0.5422], ["Hf", 0.182, 0.2424, 0.7059], ["Hf", 0.2135, 0.5372, 0.8475], ["O", 0.5148, 0.1056, 0.8689], ["O", 0.201, 0.6738, 0.4657], ["Hf", 0.9287, 0.8501, 0.2634], ["Hf", 0.1676, 0.2173, 0.017], ["Hf", 0.2279, 0.0434, 0.2467], ["O", 0.5994, 0.9209, 0.0475], ["Er", 0.5843, 0.7438, 0.5948], ["O", 0.2585, 0.3876, 0.9859], ["O", 0.0524, 0.8634, 0.6099], ["O", 0.753, 0.9098, 0.2683], ["O", 0.2158, 0.469, 0.3426], ["Hf", 0.9437, 0.3759, 0.8831], ["O", 0.1939, 0.2567, 0.2002], ["O", 0.1577, 0.1475, 0.3884], ["O", 0.3291, 0.9157, 0.9118], ["Hf", 0.6923, 0.8593, 0.8913], ["O", 0.7511, 0.0252, 0.8366]]}, "structure_after_r2scan": {"lattice_angstrom": [[10.616, 0.374, 0.148], [0.374, 10.883, -0.135], [0.148, -0.135, 10.62]], "sites_fractional": [["Hf", 0.3253, 0.3095, 0.3514], ["O", 0.5251, 0.869, 0.4194], ["Hf", 0.3611, 0.5134, 0.1082], ["Hf", 0.548, 0.4939, 0.3475], ["O", 0.9008, 0.9627, 0.3751], ["Er", 0.5707, 0.7893, 0.2127], ["Hf", 0.4485, 0.2745, 0.8955], ["O", 0.5683, 0.3125, 0.7328], ["O", 0.3672, 0.8984, 0.2057], ["Er", 0.7074, 0.9747, 0.4442], ["Hf", 0.8206, 0.5582, 0.3859], ["O", 0.0038, 0.3299, 0.0603], ["Hf", 0.1922, 0.7556, 0.6461], ["O", 0.8954, 0.6058, 0.1882], ["O", 0.5272, 0.4094, 0.9957], ["O", 0.6589, 0.6431, 0.323], ["O", 0.9227, 0.7197, 0.4159], ["O", 0.9981, 0.4688, 0.3894], ["O", 0.8317, 0.0855, 0.5945], ["Hf", 0.8662, 0.6463, 0.9971], ["O", 0.6606, 0.6978, 0.0115], ["Er", 0.1301, 0.8541, 0.9989], ["O", 0.9267, 0.8072, 0.0542], ["O", 0.4469, 0.3854, 0.2294], ["O", 0.3872, 0.5938, 0.9407], ["Hf", 0.1392, 0.5123, 0.4993], ["Hf", 0.4066, 0.0044, 0.0604], ["O", 0.5584, 0.8544, 0.7749], ["O", 0.7809, 0.4901, 0.9189], ["O", 0.4816, 0.5862, 0.5034], ["O", 0.3211, 0.1016, 0.6292], ["Hf", 0.0111, 0.0224, 0.5024], ["O", 0.1924, 0.0467, 0.0788], ["O", 0.355, 0.1182, 0.3478], ["Hf", 0.6758, 0.1491, 0.7104], ["Hf", 0.9464, 0.0848, 0.7842], ["O", 0.7376, 0.8464, 0.5799], ["Hf", 0.592, 0.5545, 0.9096], ["O", 0.0332, 0.9645, 0.8809], ["O", 0.2931, 0.1674, 0.8544], ["O", 0.0444, 0.6227, 0.6347], ["O", 0.2808, 0.5677, 0.6654], ["O", 0.1733, 0.7218, 0.8345], ["O", 0.0243, 0.5455, 0.9483], ["O", 0.7701, 0.6041, 0.5678], ["Hf", 0.3862, 0.992, 0.4818], ["Er", 0.0691, 0.4724, 0.188], ["O", 0.7157, 0.4141, 0.3672], ["Hf", 0.4525, 0.4536, 0.6361], ["O", 0.8266, 0.2459, 0.8074], ["O", 0.0633, 0.2079, 0.8676], ["O", 0.4374, 0.6348, 0.2259], ["O", 0.0641, 0.1377, 0.6412], ["O", 0.2101, 0.9438, 0.4319], ["O", 0.8241, 0.7401, 0.8197], ["O", 0.3969, 0.1869, 0.0597], ["Hf", 0.8848, 0.7334, 0.6244], ["O", 0.3553, 0.8574, 0.6319], ["O", 0.195, 0.6287, 0.1328], ["Er", 0.255, 0.7469, 0.2879], ["O", 0.5592, 0.5744, 0.7319], ["O", 0.5612, 0.0609, 0.5855], ["O", 0.1009, 0.8758, 0.2197], ["Hf", 0.4083, 0.9932, 0.764], ["O", 0.0877, 0.4079, 0.7587], ["O", 0.3364, 0.3774, 0.7735], ["O", 0.4689, 0.3573, 0.47], ["O", 0.2232, 0.3394, 0.5298], ["Hf", 0.1953, 0.2453, 0.7038], ["Hf", 0.2078, 0.5363, 0.8486], ["O", 0.5363, 0.1038, 0.8455], ["O", 0.2061, 0.6837, 0.4676], ["Hf", 0.9157, 0.8154, 0.2546], ["Hf", 0.1795, 0.2247, 0.0251], ["Hf", 0.1858, 0.0555, 0.2719], ["O", 0.5818, 0.9318, 0.0489], ["Er", 0.5776, 0.7323, 0.592], ["O", 0.2463, 0.4013, 0.0045], ["O", 0.03, 0.8699, 0.6228], ["O", 0.7358, 0.8741, 0.2547], ["O", 0.234, 0.4801, 0.3224], ["Hf", 0.9426, 0.3714, 0.8867], ["O", 0.194, 0.2561, 0.2168], ["O", 0.0554, 0.1382, 0.3726], ["O", 0.3353, 0.9191, 0.9147], ["Hf", 0.6902, 0.8719, 0.8943], ["O", 0.7697, 0.0156, 0.8241]]}, "run_times": ["r²SCAN and HSE06 on the channel's crystal in our DFT code (4 atoms): 11 s on 16 vCPUs (Intel Xeon).", "melt, quench and vibrations of the glass with PET-MAD, 6 runs (87 atoms): 873 to 2,507 s each on 4 vCPUs (AMD EPYC, Intel Xeon).", "r²SCAN relaxation of the glass in our DFT code, 6 runs (87 atoms): 126 to 917 s each on 16 vCPUs (AMD EPYC, Intel Xeon).", "levels of the glass in our DFT code, once with HSE06 and twice with dielectric-dependent PBE0, 6 runs (87 atoms): 383 to 683 s each on 16 vCPUs (Intel Xeon).", "melt and quench of the insulator on the channel with PET-MAD, 10 runs (293 atoms): 620 to 1,708 s each on 16 vCPUs (AMD EPYC, Intel Xeon).", "r²SCAN relaxation of the stack in our DFT code, 10 runs (383 atoms): 606 to 1,293 s each on 16 vCPUs (Intel Xeon)."]}